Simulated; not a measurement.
{"formula": "BaWF6", "space_group": "C2/m", "property": "infrared spectrum", "method": {"name": "r²SCAN+U (U = 3 eV on W), from the harmonic vibrations at Γ and the Born charges, with those charges from Berry phases, and with the electronic permittivity in HSE06", "program": "dft", "known_error": "In our tests of r²SCAN on 200 measured infrared and Raman lines of 41 crystals, half of the frequencies were within 1.6% and nine in ten within 7%, soft ones worst, but no intensity was compared with a measurement; none of those tests was on a magnet."}, "notes": ["In our tests HSE06's electronic permittivity was 5% below the measured one in MnO, and 7 to 25% below PBEsol+U's in four oxides.", "By symmetry, the optical modes are 5Ag + 4Bg, seen in Raman spectra alone; and 5Au + 7Bu, seen in infrared spectra alone.", "Only a few kinds of bond are examined in naming a mode's motion, so it may also stretch others.", "The lines are at their harmonic, transverse frequencies, and a negative one is imaginary. Stability away from Γ wasn't calculated. Intensities are areas, averaged over directions and for a mole of the formula as it's written. A relative one has the largest as 100, and is null where symmetry forbids the line. Brackets give the direction of the field that is absorbed. Only the main shares of the kinetic energy are given.", "The values leave out spin–orbit coupling.", "The remaining notes are on the crystal's structure and ground state.", "The gap in r²SCAN+U may be too narrow, but a U on Mo or W can also open a gap in a crystal that is really a metal.", "The magnetic orders were compared without spin–orbit coupling, which is strong on W, and can change which is lowest.", "r²SCAN+U can choose the wrong magnetic order, or give one to a crystal that really has none.", "With a U, an order of the d orbitals can distort a crystal far more than it really does."], "caution": "Some of these results are doubtful; see the notes after them.", "structure": {"cell": {"a": 6.744, "b": 7.621, "c": 4.789, "beta": 101.02}, "sites": [["Ba", "2a", 0, 0, 0], ["W", "2d", 0, 0.5, 0.5], ["F", "4i", 0.2111, 0, 0.5643], ["F", "8j", 0.1077, 0.3231, 0.7836]], "relaxed_in": "r²SCAN+U (U = 3 eV on W)", "starting_structure": "a calculated one, made by putting other elements into a structure from the Materials Project or the Crystallography Open Database and relaxing it with the learned potential PET-OMat"}, "values": {"infrared_active_lines": 12, "strongest_line_cm-1": null, "as_calculated_for_the_unstable_structure": {"strongest_line_cm-1": 511, "its_intensity_km_per_mol": 512, "total_intensity_km_per_mol": 2044, "highest_polar_longitudinal_frequency_cm-1": 601, "lines": [{"frequency_cm-1": -53, "symmetry": "Bg", "relative_intensity": null, "raman_active": true, "kinetic_energy": "F 100%", "motion": "turns WF₆ groups"}, {"frequency_cm-1": 90, "symmetry": "Au (∥ b)", "relative_intensity": 17, "raman_active": false, "kinetic_energy": "Ba 68%, W 18%"}, {"frequency_cm-1": 96, "symmetry": "Bu (⊥ b)", "relative_intensity": 14, "raman_active": false, "kinetic_energy": "Ba 66%, W 22%"}, {"frequency_cm-1": 102, "symmetry": "Bu (⊥ b)", "relative_intensity": 23, "raman_active": false, "kinetic_energy": "Ba 66%, F 21%"}, {"frequency_cm-1": 112, "symmetry": "Bg", "relative_intensity": null, "raman_active": true, "kinetic_energy": "F 100%", "motion": "turns WF₆ groups"}, {"frequency_cm-1": 147, "symmetry": "Ag", "relative_intensity": null, "raman_active": true, "kinetic_energy": "F 100%", "motion": "turns WF₆ groups"}, {"frequency_cm-1": 154, "symmetry": "Au (∥ b)", "relative_intensity": 14, "raman_active": false, "kinetic_energy": "F 83%, W 17%", "motion": "bends WF₆ groups"}, {"frequency_cm-1": 181, "symmetry": "Bu (⊥ b)", "relative_intensity": 6, "raman_active": false, "kinetic_energy": "F 91%", "motion": "bends WF₆ groups"}, {"frequency_cm-1": 187, "symmetry": "Bg", "relative_intensity": null, "raman_active": true, "kinetic_energy": "F 100%", "motion": "bends WF₆ groups"}, {"frequency_cm-1": 189, "symmetry": "Bu (⊥ b)", "relative_intensity": 13, "raman_active": false, "kinetic_energy": "F 78%, W 21%", "motion": "bends WF₆ groups"}, {"frequency_cm-1": 211, "symmetry": "Ag", "relative_intensity": null, "raman_active": true, "kinetic_energy": "F 100%", "motion": "bends WF₆ groups"}, {"frequency_cm-1": 216, "symmetry": "Au (∥ b)", "relative_intensity": 0, "raman_active": false, "kinetic_energy": "F 99%", "motion": "bends WF₆ groups"}, {"frequency_cm-1": 248, "symmetry": "Au (∥ b)", "relative_intensity": 3, "raman_active": false, "kinetic_energy": "F 95%", "motion": "bends WF₆ groups"}, {"frequency_cm-1": 266, "symmetry": "Ag", "relative_intensity": null, "raman_active": true, "kinetic_energy": "F 100%", "motion": "bends WF₆ groups"}, {"frequency_cm-1": 273, "symmetry": "Bu (⊥ b)", "relative_intensity": 15, "raman_active": false, "kinetic_energy": "F 80%, W 20%", "motion": "bends WF₆ groups"}, {"frequency_cm-1": 452, "symmetry": "Bu (⊥ b)", "relative_intensity": 94, "raman_active": false, "kinetic_energy": "F 82%, W 18%", "motion": "stretches W–F antisymmetrically"}, {"frequency_cm-1": 508, "symmetry": "Ag", "relative_intensity": null, "raman_active": true, "kinetic_energy": "F 100%", "motion": "stretches W–F antisymmetrically"}, {"frequency_cm-1": 511, "symmetry": "Bu (⊥ b)", "relative_intensity": 98, "raman_active": false, "kinetic_energy": "F 83%, W 17%", "motion": "stretches W–F antisymmetrically"}, {"frequency_cm-1": 511, "symmetry": "Au (∥ b)", "relative_intensity": 100, "raman_active": false, "kinetic_energy": "F 84%, W 16%", "motion": "stretches W–F antisymmetrically"}, {"frequency_cm-1": 545, "symmetry": "Bg", "relative_intensity": null, "raman_active": true, "kinetic_energy": "F 100%", "motion": "stretches W–F antisymmetrically"}, {"frequency_cm-1": 628, "symmetry": "Ag", "relative_intensity": null, "raman_active": true, "kinetic_energy": "F 100%", "motion": "stretches W–F symmetrically"}]}}, "ground_state": {"method": "r²SCAN+U", "program": "dft", "energy_above_hull_meV_per_atom": 0, "magnetic_order": "ferromagnetic", "kind_of_order_is_decided_in_this_method": false}, "notes_on_the_results": {"notes": ["The second strongest line, at 511 cm⁻¹, is 98% as strong as the strongest, so a small error could make them change places. No line or strength counts as a value, since the structure is unstable.", "The Born charges, as means over directions and each element's atoms, are 2.80 for Ba, 4.13 for W and −1.16 for F. A line's dipole needn't follow from the mean Born charges, since their principal values run from −2.05 to −0.55 for F.", "An imaginary frequency means that in r²SCAN+U the crystal would distort along that vibration. Moving the atoms along the vibration at 53i cm⁻¹ would lower the space group to P-1.", "The remaining notes are on the crystal's structure and ground state.", "The crystal's relaxation began in space group R-3m with 8 atoms in the primitive cell, and didn't keep that symmetry.", "Learned potentials relaxed some other structures of this formula and put them higher, and DFT didn't calculate them, so one may still be lower.", "The lowest calculated mixture of competing phases rests on the fitted energy of W, with which that metal's compounds are usually off by 0.1 eV for each of its atoms, and seldom by over 0.3. Alloys and other metal-rich compounds of W are left out in r²SCAN+U, and one of them might lower the mixture.", "The magnetic order is undecided, since the lowest states are too close to rank with confidence.", "The gap depends on the order: in r²SCAN+U and on the same k-points, another state, with opposed spins and no net moment, has a gap that is 0.05 eV wider."]}, "run_times": {"this_property": ["r²SCAN+U finite-difference Γ-point phonons with their ground state (8 atoms, 128 k-points, spin-polarised): 83 s on 16 vCPUs (AMD EPYC).", "r²SCAN+U single point with Berry-phase polarisation, 5 runs (8 atoms, 6×6×6 k-mesh, spin-polarised): 19 to 35 s each on 4 vCPUs (AMD EPYC), summing to 2.5 min.", "r²SCAN+U single point with Berry-phase polarisation, 10 runs (8 atoms, 6×6×6 k-mesh, spin-polarised): 14 to 20 s each on 16 vCPUs (AMD EPYC), summing to 2.7 min.", "HSE06 single point (8 atoms, 40 k-points, spin-polarised): 62 s on 16 vCPUs (AMD EPYC).", "HSE06 DFPT permittivity and Born charges with their ground state (8 atoms, 40 k-points, further k-points of its own for the field's response, spin-polarised): 2.4 min on 16 vCPUs (AMD EPYC).", "Together these used 2.2 vCPU-hours."]}}